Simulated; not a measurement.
{"formula": "Na2CoPdO4", "space_group": "P2/m", "property": "relaxed structure and formation energy", "method": {"name": "r²SCAN+U (U = 2.3 eV on Co)", "program": "dft", "known_error": "On oxides and halides with a U in our tests, it missed measured formation enthalpies by 0.03 eV per atom and volumes by 1% on average. Its competing phases and elements may have used any of our builds. Put on one zero, their energies agreed within 0.13 meV per atom in nine of ten, but about one magnetic run in fifty ended in another state."}, "notes": ["A learned potential took the relaxation's first steps, and DFT finished it. No distortion of lower symmetry was looked for, except any that an order of spins or orbitals brings, so the crystal may be unstable against one.", "The hull is built from a list of measured and predicted phases of these elements, in the same method. Most of those were relaxed by a learned potential and then loosely by DFT, which in a few left the potential's cell as it was.", "The energies of the metals with a U, and of O₂, F₂ and Cl₂, each have a shift that is fitted to measured formation enthalpies.", "A label such as Na1 counts that element's sites, in the structure's order.", "The formation energy is relative to bcc Na, Co's fitted energy, fcc Pd (ferromagnetic in r²SCAN, unlike the real metal; the moments lower that metal by about 10 meV per Pd atom) and O₂'s fitted energy.", "Our list of phases has no other structure of this formula, so none was compared.", "r²SCAN+U can choose the wrong magnetic order, or give one to a crystal that really has none."], "caution": "Some of these results are doubtful; see the notes after them.", "structure": {"cell": {"a": 5.462, "b": 2.959, "c": 5.556, "beta": 111.28}, "sites": [["Na", "1a", 0, 0, 0], ["Na", "1e", 0.5, 0.5, 0], ["Co", "1f", 0, 0.5, 0.5], ["Pd", "1g", 0.5, 0, 0.5], ["O", "2m", 0.2038, 0, 0.7082], ["O", "2n", 0.2461, 0.5, 0.3136]], "relaxed_in": "r²SCAN+U (U = 2.3 eV on Co)", "before_relaxation": {"source": "a calculated one from the Alexandria database", "space_group": "P2/m", "cell": {"a": 5.549, "b": 2.998, "c": 5.637, "beta": 111.64}, "sites": [["Na", "1a", 0, 0, 0], ["Na", "1e", 0.5, 0.5, 0], ["Co", "1f", 0, 0.5, 0.5], ["Pd", "1g", 0.5, 0, 0.5], ["O", "2m", 0.2018, 0, 0.7077], ["O", "2n", 0.2423, 0.5, 0.3184]]}}, "values": {"formation_energy_eV_per_atom": -1.27, "energy_above_hull_meV_per_atom": 87, "band_gap_eV": 0.3, "gap_is_direct": false, "least_direct_gap_eV": 1.04, "density_g_per_cm3": 5.46, "volume_Å3_per_atom": 10.46, "magnetic_order": "ferromagnetic", "kind_of_order_is_decided_in_this_method": true, "net_moment_μB_per_formula_unit": 1.0, "dimensions_of_bonding": 3, "is_polar": false, "nearest_neighbours_Å": {"Co–O": 1.96, "Pd–O": 2.04, "Na–O": 2.28}, "neighbours": {"Na1": "6 O (2 at 2.28 and 4 at 2.31 Å) [NaO₆ octahedron, angles 76 to 104°]", "Na2": "6 O (4 at 2.35 and 2 at 2.59 Å) [NaO₆ octahedron, uneven bonds, angles 78 to 102°]", "Co": "6 O (4 at 1.96 and 2 at 1.97 Å) [CoO₆ octahedron, angles 82 to 98°]", "Pd": "6 O (4 at 2.04 and 2 at 2.31 Å)", "O1": "2 Co at 1.96 Å (98° apart), 3 Na (1 at 2.28 and 2 at 2.35 Å) and 1 Pd at 2.31 Å", "O2": "1 Co at 1.97 Å, 2 Pd at 2.04 Å and 3 Na (2 at 2.31 and 1 at 2.59 Å)"}, "shortest_distances_of_other_pairs_Å": {"Na–Na": 2.96, "Co–Co": 2.96, "Pd–Pd": 2.96, "Co–Pd": 3.11, "Na–Co": 3.11, "Na–Pd": 3.11}, "lowest_mixture_of_other_formulas": [{"formula": "NaCoO2", "space_group": "R-3m", "share_of_atoms": 0.5, "formation_energy_eV_per_atom": -1.532, "structure_is_from": "the Materials Project"}, {"formula": "Na2PdO3", "space_group": "Fddd", "share_of_atoms": 0.3, "formation_energy_eV_per_atom": -1.326, "structure_is_by_analogy": true}, {"formula": "NaPd3O4", "space_group": "Pm-3n", "share_of_atoms": 0.2, "formation_energy_eV_per_atom": -0.965, "structure_is_from": "the Materials Project"}], "energy_above_that_mixture_meV_per_atom": 87}, "notes_on_the_results": {"notes": ["Through its 6 O, Na1 shares edges with 6 Na, 4 Co and 2 Pd, and corners with 6 Pd. Through its 6 O, Na2 shares edges with 6 Na, 2 Co and 4 Pd, and corners with 6 Co. Through its 6 O, Co shares edges with 6 Na, 2 Co and 4 Pd, and corners with 6 Na. Through its 6 O, Pd shares edges with 6 Na, 4 Co and 2 Pd, and corners with 6 Na.", "The gap depends on the magnetic order: on the k-points of the final runs in r²SCAN+U, an order with opposed spins at +1.7 meV per Pd has a gap about 0.4 eV wider than the given order's.", "Occupations of the d shells' natural orbitals, out of 1 for each spin, with U = 2.3 eV on Co: Co, majority 0.99 × 3, 0.35, 0.30 and minority 0.99 × 3, 0.33, 0.29.", "The band gap runs from the top of the valence bands at the zone-boundary point k = (0.5, 0.5, −0.5) in the majority spin to the bottom of the conduction bands at the zone-boundary point k = (0.5, 0, −0.5) in the other. The least direct gap within one spin lies at a point near k = (0.5, 0.31, 0). Here k is in the reciprocal axes of the conventional cell.", "The crystal has moments on Pd, which has no U, and in our tests on such compounds the gap in r²SCAN+U was typically a third of HSE06's."]}, "run_times": {"relaxation_and_ground_state": ["The learned potential PET-OMat, first guess at the structure, which DFT may not use (8 atoms): 8 s on 4 vCPUs (Intel Xeon).", "r²SCAN+U single point, 15 runs (8 atoms): from 6 s (240 k-points, light settings) to 37 s (432 k-points, spin-polarised) on 4 vCPUs (Intel Xeon), summing to 4.3 min.", "r²SCAN+U single point, 16 runs (spin-polarised): from 7 s (16 atoms, 120 k-points, light settings) to 2.9 min (32 atoms, 90 k-points, light settings) on 16 vCPUs, summing to 6.6 min.", "r²SCAN+U search for the lowest filling of the orbitals, 2 runs (8 atoms, 45 k-points, spin-polarised, light settings): 1.8 to 3.2 min each on 4 vCPUs (Intel Xeon).", "r²SCAN+U relaxation, 4 runs (spin-polarised): from 10 s (8 atoms, 200 k-points, 7 steps) to 83 s (32 atoms, 60 k-points, 6 steps) on 16 vCPUs, summing to 2.3 min.", "r²SCAN+U single point with band energies, 3 runs (8 atoms, 480 k-points, spin-polarised): from 8 s (bands at 54 k-points) to 26 s (bands at 406 k-points) on 16 vCPUs (Intel Xeon), summing to 43 s.", "Together these used 3.2 vCPU-hours."]}}